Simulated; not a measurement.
{"formula": "ZnS", "space_group": "P6_3mc", "property": "point defect", "of": {"defect": "Zn vacancy", "site": ["Zn", "2b", "1/3", "2/3", 0.1001]}, "method": {"name": "r²SCAN supercell at one k-point, searched from several starting structures in PBEsol, corrected for its size, and set against HSE06's band edges", "program": "VASP 6.6.1, with our DFT code for the band edges and the permittivity, and pydefect 0.10.1 for the correction", "known_error": "This sort of defect wasn't checked systematically, but donors' levels deeper than 0.1 eV were 0.4 eV from measured ones on average, and anion vacancies' 0.6 eV, and localised holes were up to 0.8 eV too deep; formation energies were 0.5 eV off for Schottky and Frenkel pairs, nearly all in halides, and a like calculation of neutral oxygen vacancies was 0.8 eV off."}, "notes": ["At a charge of 0 or above, the vacancy's holes can bond the anions around it in many ways. So further starting structures brought those anions together, or moved one towards the empty site. The most promising new structures, if any, were also relaxed in r²SCAN, and count where it finds them clearly lower. A still lower one isn't ruled out.", "The remaining notes are on the crystal's structure and ground state.", "The gap in r²SCAN is typically 20 to 30% too narrow, by our tests."], "caution": "Some of these results are doubtful; see the notes after them.", "structure": {"cell": {"a": 3.811, "c": 31.137}, "sites": [["Zn", "2a", 0, 0, 0], ["Zn", "2a", 0, 0, 0.2002], ["Zn", "2b", "1/3", "2/3", 0.1001], ["Zn", "2b", "1/3", "2/3", 0.4001], ["Zn", "2b", "1/3", "2/3", 0.8001], ["S", "2a", 0, 0, 0.0749], ["S", "2a", 0, 0, 0.2751], ["S", "2b", "1/3", "2/3", 0.1752], ["S", "2b", "1/3", "2/3", 0.475], ["S", "2b", "1/3", "2/3", 0.8751]], "relaxed_in": "r²SCAN", "starting_structure": "a measured one from the Crystallography Open Database"}, "values": {"host_band_gap_eV": 3.38, "stable_charges": [2, -1, -2], "transition_levels": [{"charges": "+2/-1", "above_valence_band_eV": null, "below_conduction_band_eV": null}, {"charges": "-1/-2", "above_valence_band_eV": 1.33, "below_conduction_band_eV": 2.05, "kind": "hole localised at the defect"}], "formation_energy_with_fermi_level_at_valence_band_top_eV": {"+2": 1.43, "+1": 2.43, "0": 2.79, "-1": 3.14, "-2": 4.47}, "formation_energy_with_fermi_level_in_mid_gap_eV": 1.09, "growth_for_these_energies": {"favours_the_defect": "most", "chemical_potentials_from_elements_at_0_K_eV": {"Zn": -1.96}, "in_equilibrium_with": ["elemental S"]}, "opposite_growth": {"chemical_potentials_from_elements_at_0_K_eV": {"Zn": 0.0}, "in_equilibrium_with": ["elemental Zn"], "adds_to_formation_energy_eV": 1.96}, "unpaired_electrons": {"+2": 0, "-1": 1, "-2": 0}, "capture_of_a_carrier": {"charge_before": -1, "captures": "electron", "zero_phonon_line_eV": 2.05, "relaxation_energy_eV": 0.43, "mean_phonon_energy_meV": 30, "huang_rhys_factor": 14.2, "classical_barrier_to_nonradiative_capture_eV": 1.54, "emission_peak_if_radiative_eV": 1.62, "emission_width_at_300_K_eV": 0.37}}, "ground_state": {"method": "r²SCAN", "program": "our DFT code", "energy_above_hull_meV_per_atom": 0, "magnetic_order": "none"}, "notes_on_the_results": {"notes": ["Charges from +2 to −2 were calculated, in a supercell of 180 atoms whose images lie 11.4 Å apart. There, at one mean-value k-point, away from Γ, VASP relaxed 28 defect structures with PBEsol, and then, with r²SCAN, the best at each charge that the defect held. A relaxation stops, often at its first step in the second functional, once it is predicted to gain under 4 meV more in the first or 8 meV in the second, and that gain is counted. One that runs out of steps may have up to 50 meV left. The size correction (after Kumagai and Oba) uses a static permittivity of 8.5 to 8.6 by axis. Of three sites it is on the one that is lowest at a charge of −2, by 0.00 and 0.02 eV in PBEsol. Its other charges were started only there, and on another site its levels may differ. Of the five sites that Zn has, only three were calculated.", "Aligned by the mean electrostatic potential, HSE06's valence-band top lies 0.46 eV below r²SCAN's, and its conduction-band bottom 0.20 eV above r²SCAN's, whose gap is 2.72 eV with the supercell's settings. Unless it is said below, a deep level stays put while those edges move, so its depth changes by that edge's shift.", "The level (+2/−1) isn't settled, since if the localised hole comes out too deep, it comes out too near the valence band. The crossing (+2/−2) doesn't depend on that, and lies 0.76 eV above the valence-band top. At the level (−1/−2) the hole is localised on a single S (one with 3 Zn neighbours). Its energy is taken from the orbital that it empties, in the distorted cell with that orbital filled, since r²SCAN would spread it out, and moves with the valence-band top from r²SCAN to HSE06.", "At a charge of −2, its 4 nearest S (at first 2.34 Å away) move about 0.1 Å inwards. At a charge of +2, one S atom nearby moves 2.1 Å, into the empty site, and then has 2 S at 2.09 Å. At a charge of −1 the defect has the localised hole. 55% of its orbital is on one S, with 13% in all on two more S nearby. The first S's 3 bonds to Zn, of 2.25 Å, lengthen by 0.08 Å. The S moves 0.24 Å relative to those neighbours.", "At a charge of 0 it or the atoms near it can rearrange, but the best such structure that was found misses being stable by 0.22 eV where it comes nearest: its 4 nearest S (at first 2.34 Å away) move by up to 0.5 Å inwards, and two S have formed a bond of 2.11 Å.", "At a charge of −1 the defect can capture an electron from the conduction-band bottom, which frees 2.05 eV. The atoms then move, by 3.2 amu^½ Å in mass-weighted distance, and give 0.43 eV to phonons, so the emission peaks at 1.62 eV. Of that relaxation, 0.05 eV is the correction for the cell's size, mostly for the ions' polarisation beyond it. The motion and its forces are only those within the cell. By the forces that set off that motion, the phonons' mean energy is 30 meV, and so the Huang–Rhys factor is 14. That makes the band 0.27 eV wide at half its height in the cold, and 0.37 eV at 300 K. The two states' parabolas cross 1.5 eV up, which is the classical barrier to capture without light. Any error in HSE06's gap passes into these energies. Stiff modes rule the phonons' mean energy, so the Huang–Rhys factor is a lower bound. In our tests in GaN, this method's emission peaks were 0.15 to 0.9 eV too low.", "These numbers aren't settled, and are only for information. Counted from the valence-band top, the runs put the level (+2/−1) at 0.57 eV.", "With the Fermi level less than 1.15 eV below the conduction-band bottom its energy is below zero, so it would form until it had pushed the Fermi level back.", "Only the nearest neighbours are listed, so longer bonds may be left out. HSE06 often makes so wide a gap too narrow, by a few tenths of an eV or, in the widest, by over 2 eV, so levels may lie further from one edge or both than is given, and one just inside the true gap may be missed. The edges' error also passes into the formation energies of charged states, and of those with a shallow or localised carrier.", "Another form of this crystal is 1 meV per atom lower, so this one may be unstable to a distortion that this supercell can't hold."]}, "run_times": {"this_property": ["Our DFT code, r²SCAN single point (20 atoms, 36 k-points): 9 s on 4 vCPUs (AMD EPYC).", "Our DFT code, HSE06 single point (20 atoms, 36 k-points): 36 s on 16 vCPUs (AMD EPYC).", "Our DFT code, r²SCAN single point with band energies (20 atoms, 64 k-points, bands at 4 k-points): 15 s on 4 vCPUs (AMD EPYC).", "Our DFT code, r²SCAN DFPT Γ-point phonons, permittivity and Born charges with their ground state (20 atoms, 49 k-points, further k-points of its own for the field's response): 92 s on 16 vCPUs (AMD EPYC).", "pydefect, finite-size charge corrections, 31 runs: 2 to 8 s each on 4 vCPUs, summing to 2.0 min.", "Its runs, timed or not, include those on the perfect crystal, and any on an element, but not those behind its hull of competing phases."]}}